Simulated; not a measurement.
{"formula": "LaScIn", "space_group": "P4/nmm", "property": "relaxed structure and formation energy", "method": {"name": "r²SCAN", "program": "dft", "known_error": "On alloys and other crystals with few anions or none in our tests, it missed measured formation enthalpies by 0.05 eV per atom and volumes by 1.5% on average. Its competing phases and elements may have used any of our builds. Put on one zero, their energies agreed within 0.13 meV per atom in nine of ten, but about one magnetic run in fifty ended in another state."}, "notes": ["A learned potential took the relaxation's first steps, and DFT finished it. No distortion of lower symmetry was looked for, except any that an order of spins or orbitals brings, so the crystal may be unstable against one.", "The hull is built from a list of measured and predicted phases of these elements, in the same method. Most of those were relaxed by a learned potential and then loosely by DFT, which in a few left the potential's cell as it was.", "In our tests the cohesive energies of 22 transition metals missed by 0.4 eV per atom on average, and a compound carries its elements' errors in proportion.", "The states at the Fermi level are averaged over about 0.1 eV.", "The formation energy is relative to double hcp La, hcp Sc (ferromagnetic in r²SCAN, unlike the real metal; the moments lower that metal by about 40 meV per Sc atom) and tetragonal In.", "Our list of phases has no other structure of this formula, so none was compared.", "r²SCAN can give a metal moments that are too large, or that the real one lacks, and can choose the wrong order."], "values": {"formation_energy_eV_per_atom": -0.385, "energy_above_hull_meV_per_atom": 104, "cohesive_energy_eV_per_atom": 3.84, "band_gap_eV": 0.0, "states_at_fermi_level_per_eV_per_atom": 0.54, "unenhanced_sommerfeld_coefficient_mJ_per_K2_per_mol_of_atoms": 1.26, "density_g_per_cm3": 5.72, "volume_Å3_per_atom": 28.9, "magnetic_order": "antiferromagnetic", "kind_of_order_is_decided_in_this_method": true, "net_moment_μB_per_formula_unit": 0.0, "dimensions_of_bonding": 3, "is_polar": false, "nearest_neighbours_Å": {"Sc–In": 3.05, "La–In": 3.43}, "neighbours": {"La": "4 In at 3.43 Å, 8 La (4 at 3.67 and 4 at 4.23 Å) and 1 Sc at 3.83 Å", "Sc": "5 In (4 at 3.05 and 1 at 3.45 Å), 8 Sc (4 at 3.20 and 4 at 3.67 Å) and 1 La at 3.83 Å", "In": "5 Sc (4 at 3.05 and 1 at 3.45 Å), 4 La at 3.43 Å and 4 In at 3.67 Å"}, "lowest_mixture_of_other_formulas": [{"formula": "La5In3", "space_group": "I4/mcm", "share_of_atoms": 0.533, "formation_energy_eV_per_atom": -0.547, "structure_is_by_analogy": true}, {"formula": "Sc3In", "space_group": "P6_3/mmc", "share_of_atoms": 0.267, "formation_energy_eV_per_atom": -0.382, "structure_is_from": "the Materials Project"}, {"formula": "Sc2In", "space_group": "P6_3/mmc", "share_of_atoms": 0.2, "formation_energy_eV_per_atom": -0.477, "structure_is_from": "the Materials Project"}], "energy_above_that_mixture_meV_per_atom": 104}, "structure": {"origin_choice": 2, "cell": {"a": 3.673, "c": 12.852}, "sites": [["La", "2c", 0.25, 0.25, 0.13], ["Sc", "2c", 0.25, 0.25, 0.4276], ["In", "2c", 0.25, 0.25, 0.6961]], "relaxed_in": "r²SCAN", "before_relaxation": {"source": "a calculated one from the Alexandria database", "space_group": "P4/nmm", "origin_choice": 2, "cell": {"a": 3.649, "c": 12.787}, "sites": [["La", "2c", 0.25, 0.25, 0.1207], ["Sc", "2c", 0.25, 0.25, 0.4275], ["In", "2c", 0.25, 0.25, 0.7026]]}}, "run_times": {"relaxation_and_ground_state": ["The learned potential PET-MAD, first guess at the structure, which DFT may not use (6 atoms): 12 s on 4 vCPUs (AMD EPYC).", "r²SCAN single point, 6 runs: from 5 s (6 atoms, 50 k-points, spin-polarised) to 17 s (6 atoms, 512 k-points, spin-polarised) on 4 vCPUs (AMD EPYC), summing to 62 s.", "r²SCAN single point, 4 runs (spin-polarised): from 9 s (12 atoms, 256 k-points) to 21 s (24 atoms, 64 k-points, light settings) on 16 vCPUs, summing to 52 s.", "r²SCAN relaxation, 2 runs (spin-polarised): 9 s (6 atoms, 200 k-points, 6 steps) and 38 s (12 atoms, 256 k-points, 5 steps) on 16 vCPUs.", "r²SCAN single point (6 atoms, 256 k-points, spin-polarised, light settings): 69 s on 4 vCPUs (AMD EPYC).", "r²SCAN single point with band energies (12 atoms, 256 k-points, bands at 96 k-points, spin-polarised): 53 s on 16 vCPUs (Intel Xeon).", "Together these used 50 vCPU-minutes."]}}